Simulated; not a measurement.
{"formula": "BiAl2Te4", "space_group": "P4/nnc", "property": "Raman spectrum", "method": {"name": "harmonic modes at Γ, from force constants by displacements in r²SCAN+rVV10, and Born charges and Raman tensors by perturbation theory in r²SCAN, with Placzek's formula for a powder's areas at 532 nm and 300 K, off resonance", "program": "The DFT code, with our own scripts for the modes, their symmetries and their areas", "known_error": "In our tests on 40 insulators, half of 110 measured Raman lines were met within 1.4%, and nine in ten within 7%; the line of largest area was the one that is measured strongest in 8 of 10 crystals (whose spectra we took from memory), and no efficiency was set against a measured one."}, "notes": ["Strongest means of largest area. Widths aren't calculated, and a narrow line may stand taller.", "Only a few kinds of bond are examined in naming a mode's motion, so it may also stretch others.", "The vibrations are calculated without spin–orbit coupling, which can shift them with such heavy atoms.", "The remaining notes are on the crystal's structure and ground state.", "Without spin–orbit coupling, the gap in r²SCAN+rVV10 of a compound of Pb, Bi or Po can be far wider than the real one, as it is in PbTe and Bi₂Te₃.", "With spin–orbit coupling a gap in r²SCAN+rVV10 is usually too narrow, so it needn't be nearer the real one than the gap without."], "caution": "Some of these results are doubtful; see the notes after them.", "structure": {"origin_choice": 2, "cell": {"a": 8.326, "c": 13.479}, "sites": [["Bi", "4e", 0.25, 0.25, 0.1327], ["Al", "4c", 0.25, 0.75, 0.75], ["Al", "4d", 0.25, 0.75, 0], ["Te", "16k", 0.0706, 0.5853, 0.1254]], "relaxed_in": "r²SCAN+rVV10", "starting_structure": "a guess, made by putting other elements into another crystal's structure, and relaxing or resizing it with learned potentials"}, "values": {"lines_allowed_by_symmetry": 25, "strongest_line_cm-1": 94, "strongest_line_percent_of_area": 38, "strongest_line_efficiency_1e-9_per_cm_per_sr": 6700, "total_efficiency_1e-9_per_cm_per_sr": 18000, "lines": [{"frequency_cm-1": 28, "symmetry": "Eg", "area_percent_of_strongest": null, "kinetic_energy_and_motion": "Te 50%, Bi 48%"}, {"frequency_cm-1": 47, "symmetry": "Eg", "area_percent_of_strongest": null, "kinetic_energy_and_motion": "Bi 50%, Te 50%"}, {"frequency_cm-1": 54, "symmetry": "Eg", "area_percent_of_strongest": "<1", "kinetic_energy_and_motion": "Te 68%, Bi 18%"}, {"frequency_cm-1": 57, "symmetry": "Eg", "area_percent_of_strongest": 4, "kinetic_energy_and_motion": "Te 83%"}, {"frequency_cm-1": 64, "symmetry": "B2g", "area_percent_of_strongest": 3, "kinetic_energy_and_motion": "Te 90%"}, {"frequency_cm-1": 72, "symmetry": "B1g", "area_percent_of_strongest": 3, "kinetic_energy_and_motion": "Te 91%"}, {"frequency_cm-1": 76, "symmetry": "Eg", "area_percent_of_strongest": "<1", "kinetic_energy_and_motion": "Te 76%"}, {"frequency_cm-1": 84, "symmetry": "Eg", "area_percent_of_strongest": 23, "kinetic_energy_and_motion": "Te 80%"}, {"frequency_cm-1": 89, "symmetry": "B2g", "area_percent_of_strongest": 4, "kinetic_energy_and_motion": "Te 98%"}, {"frequency_cm-1": 94, "symmetry": "A1g", "area_percent_of_strongest": 100, "kinetic_energy_and_motion": "Te 99%"}, {"frequency_cm-1": 95, "symmetry": "Eg", "area_percent_of_strongest": "<1", "kinetic_energy_and_motion": "Te 70%, Bi 28%"}, {"frequency_cm-1": 97, "symmetry": "B1g", "area_percent_of_strongest": 5, "kinetic_energy_and_motion": "Te 100%"}, {"frequency_cm-1": 102, "symmetry": "Eg", "area_percent_of_strongest": 13, "kinetic_energy_and_motion": "Te 72%, Bi 27%"}, {"frequency_cm-1": 107, "symmetry": "A1g", "area_percent_of_strongest": 18, "kinetic_energy_and_motion": "Bi 97%"}, {"frequency_cm-1": 118, "symmetry": "B2g", "area_percent_of_strongest": 9, "kinetic_energy_and_motion": "Te 93%"}, {"frequency_cm-1": 130, "symmetry": "A1g", "area_percent_of_strongest": "<1", "kinetic_energy_and_motion": "Te 98%"}, {"frequency_cm-1": 145, "symmetry": "B1g", "area_percent_of_strongest": 15, "kinetic_energy_and_motion": "Te 99%"}, {"frequency_cm-1": 148, "symmetry": "A1g", "area_percent_of_strongest": 43, "kinetic_energy_and_motion": "Te 100%"}, {"frequency_cm-1": 259, "symmetry": "Eg", "area_percent_of_strongest": 11, "kinetic_energy_and_motion": "Al 87%; stretches Al–Te"}, {"frequency_cm-1": 270, "symmetry": "Eg", "area_percent_of_strongest": "<1", "kinetic_energy_and_motion": "Al 88%; stretches Al–Te"}, {"frequency_cm-1": 293, "symmetry": "B2g", "area_percent_of_strongest": "<1", "kinetic_energy_and_motion": "Al 90%; stretches Al–Te"}, {"frequency_cm-1": 308, "symmetry": "Eg", "area_percent_of_strongest": "<1", "kinetic_energy_and_motion": "Al 86%; stretches Al–Te"}, {"frequency_cm-1": 318, "symmetry": "Eg", "area_percent_of_strongest": "<1", "kinetic_energy_and_motion": "Al 86%; stretches Al–Te"}, {"frequency_cm-1": 328, "symmetry": "B1g", "area_percent_of_strongest": 2, "kinetic_energy_and_motion": "Al 90%; stretches Al–Te"}, {"frequency_cm-1": 353, "symmetry": "B2g", "area_percent_of_strongest": 6, "kinetic_energy_and_motion": "Al 91%; stretches Al–Te"}], "optical_modes_by_where_symmetry_allows_them": {"Raman": "4A1g + 4B1g + 5B2g + 12Eg", "infrared": "5A2u + 11Eu", "neither Raman nor infrared": "5A1u + 5A2g + 3B1u + 4B2u"}, "mean_electronic_permittivity": 9.23}, "ground_state": {"method": "r²SCAN+rVV10", "program": "dft", "energy_above_hull_meV_per_atom": 0, "magnetic_order": "none"}, "notes_on_the_results": {"notes": ["Its lines under 50 cm⁻¹ aren't counted among the strongest, in the shares or in the efficiencies. They lie close to the laser's own line, and their areas go nearly as the inverse square of an unsure frequency. As calculated, and in percent of the strongest line above 50 cm⁻¹, those areas are 3 at 28 and 21 at 47 cm⁻¹.", "In the vibration at 94 cm⁻¹, with the largest move of an atom taken as 0.1 Å, the first-order changes of length include +0.03 Å for Bi–Bi (3.16 Å long) and −0.09 Å for Bi–Te (3.17 Å long).", "With a least direct gap of only 1.98 eV in r²SCAN+rVV10, the Raman strengths are rough, and in our test a gap of 1.2 eV gave ZnO the wrong strongest line. They grow fast as a gap narrows, so any error in the gap shows in them, and a laser of 2.33 eV that is near the real gap, or above it, gives other strengths, by resonance.", "A separate calculation of its harmonic spectrum, by frozen waves, found no imaginary mode at its own wavevectors.", "The remaining notes are on the crystal's structure and ground state.", "The ground state's band edges weren't searched for again with spin–orbit coupling, so its gap with that may be too wide."]}, "run_times": {"this_property": ["r²SCAN+rVV10 finite-difference Γ-point phonons with their ground state (28 atoms, 18 k-points): 5.1 min on 16 vCPUs (Intel Xeon).", "r²SCAN DFPT permittivity and Born charges with their ground state (28 atoms, 18 k-points, further k-points of its own for the field's response): 2.2 min on 16 vCPUs (Intel Xeon).", "r²SCAN DFPT Raman tensors and χ⁽²⁾ with their ground state (28 atoms, 18 k-points, 48-point k-mesh for the density and further k-points of its own for the field's response): 17 min on 16 vCPUs (Intel Xeon).", "Together these used 6.4 vCPU-hours."]}}